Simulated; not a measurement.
{"formula": "FeNb2O6", "space_group": "P2_1/c", "property": "Bader charges", "method": {"name": "r²SCAN+U (U = 2.5 eV on Fe), with Bader's analysis of the density", "program": "our DFT code", "known_error": "In our tests on over 100 crystals, our DFT code's and VASP's mean charges of an element differed by 0.01 e in the median, and by about 0.3 e at most, in perchlorates, where our DFT code's match a calculation with all the electrons."}, "notes": ["Sites are numbered by element in the order of the structure's list, and are given only where an element's atoms differ by 0.05 e or more.", "A Bader charge is not an oxidation state: in a salt it's usually smaller, and in an alloy it also counts how the atoms share the space.", "Our own script averages the atoms' charges, and gives any maximum of the density on a bond between two like atoms of a non-metal or metalloid to those atoms.", "The remaining notes are on the crystal's structure and ground state.", "In our tests on oxides, the gap in r²SCAN with a U missed measured ones by 0.5 eV on average, and was about as often too wide as too narrow.", "r²SCAN+U can choose the wrong magnetic order, or give one to a crystal that really has none.", "With a U, an order of the d orbitals can distort a crystal far more than it really does."], "caution": "The crystal's structure or ground state is in some doubt; see the notes after the results.", "structure": {"cell": {"a": 5.723, "b": 5.254, "c": 15.717, "beta": 109.81}, "sites": [["Fe", "4e", 0.1561, 0.2383, 0.0004], ["Nb", "4e", 0.159, 0.5465, 0.8345], ["Nb", "4e", 0.4952, 0.5433, 0.6642], ["O", "4e", 0.0124, 0.6092, 0.9168], ["O", "4e", 0.1155, 0.6303, 0.2597], ["O", "4e", 0.1948, 0.6089, 0.5826], ["O", "4e", 0.2983, 0.2286, 0.8987], ["O", "4e", 0.4012, 0.1301, 0.2599], ["O", "4e", 0.4803, 0.7287, 0.8971]], "relaxed_in": "r²SCAN+U (U = 2.5 eV on Fe)", "starting_structure": "a calculated one from the Materials Project"}, "values": {"mean_charges_e": {"Fe": 1.54, "Nb": 2.85, "O": -1.21}, "charges_of_unlike_sites_e": {"O1": -1.13, "O2": -1.27, "O3": -1.13, "O4": -1.24, "O5": -1.27, "O6": -1.21}, "mean_basin_volumes_Å3": {"Fe": 10.1, "Nb": 9.3, "O": 13.7}}, "ground_state": {"method": "r²SCAN+U", "program": "our DFT code", "energy_above_hull_meV_per_atom": 49, "magnetic_order": "antiferromagnetic", "kind_of_order_is_decided_in_this_method": false}, "notes_on_the_results": {"notes": ["The remaining notes are on the crystal's structure and ground state.", "The crystal's relaxation began in space group P2/c with 36 atoms in the primitive cell, and didn't keep that symmetry.", "The crystal lies 49 meV per atom above another structure of this formula, a measured one (COD 1008356) in space group Pbcn.", "The magnetic order is undecided, since the lowest states are too close to rank with confidence."]}, "run_times": {"this_property": ["Our DFT code, r²SCAN+U single point with Bader charges (72 atoms, 48 k-points, spin-polarised): 8.4 min on 16 vCPUs (Intel Xeon)."]}}